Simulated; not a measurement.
{"formula": "MgRuZn4", "space_group": "Immm", "property": "Bader charges", "method": {"name": "r²SCAN, with Bader's analysis of the density", "program": "our DFT code", "known_error": "In our tests on over 100 crystals, our DFT code's and VASP's mean charges of an element differed by 0.01 e in the median, and by about 0.3 e at most, in perchlorates, where our DFT code's match a calculation with all the electrons."}, "notes": ["A Bader charge is not an oxidation state: in a salt it's usually smaller, and in an alloy it also counts how the atoms share the space.", "Our own script averages the atoms' charges, and gives any maximum of the density on a bond between two like atoms of a non-metal or metalloid to those atoms.", "Electrons between the atoms, as in an electride, count as an atom's unless the density has a maximum there."], "structure": {"cell": {"a": 4.189, "b": 5.427, "c": 7.495}, "sites": [["Mg", "2a", 0, 0, 0], ["Ru", "2d", 0.5, 0, 0.5], ["Zn", "8l", 0, 0.2414, 0.3351]], "relaxed_in": "r²SCAN", "starting_structure": "a calculated one from the Alexandria database"}, "values": {"mean_charges_e": {"Mg": 1.59, "Ru": -0.86, "Zn": -0.18}, "mean_basin_volumes_Å3": {"Mg": 5.5, "Ru": 20.1, "Zn": 14.9}}, "ground_state": {"method": "r²SCAN", "program": "our DFT code", "energy_above_hull_meV_per_atom": 44, "magnetic_order": "none"}, "run_times": {"this_property": ["Our DFT code, r²SCAN single point with Bader charges (6 atoms, 1,152 k-points): 28 s on 4 vCPUs (AMD EPYC)."]}}